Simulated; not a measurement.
{"series": "5 layers of GaS", "what_changes": "the stacking", "about": "These values are gathered from the members' own records, and the series may have further members that aren't given here. A pair of members is compared in the methods that have both. The methods disagree on it if two put it in opposite orders, each by more than any stated margin, and it's otherwise too close to tell if one is within that margin. Signs are counted likewise. A percentage is null where the mean size is within the margin. Agreement between methods doesn't show that they're right.", "quantities": [{"quantity": "the potential's step, in mV", "methods_and_checks": ["Plane-wave PAW DFT in VASP, for free-standing layers with static nuclei, each in its method's own structure. Any values in HSE06 or the RPA are instead single points on the r²SCAN+rVV10 structures. Each layer's type of structure is assumed, and it may never have been made in that form. A stacking's letters are its planes' sites from the bottom, with capitals for the anions and a space between layers. A step is the electrostatic potential in the vacuum above less that below. r²SCAN+rVV10's steps are 10% off measured ones in bilayers and 20% in thicker stacks, for BN and dichalcogenides. It puts MoS₂'s above those of WS₂, MoSe₂ and WSe₂, where the one study of all four puts it lowest. Binding energies and gaps weren't checked against measurements. "], "members": [{"member": "AbbA BccB AbbA BccB AbbA", "r²SCAN+rVV10": 0.0, "LDA": 0.0, "HSE06-D3(BJ)": 0.0}, {"member": "AbbA BccB CaaC AbbA BccB", "r²SCAN+rVV10": -41.3, "LDA": -91.3, "HSE06-D3(BJ)": -28.0}, {"member": "AbbA CaaC AbbA CaaC AbbA", "r²SCAN+rVV10": 0.0, "LDA": 0.0, "HSE06-D3(BJ)": 0.0}], "agreement": {"margin": 2.0, "all methods": {"on_each_member's_sign": {"agree": 1, "disagree": 0, "too_close_to_tell": 2}, "on_each_pair's_order": {"agree": 2, "disagree": 0, "too_close_to_tell": 1}}, "LDA against r²SCAN+rVV10": {"on_each_member's_sign": {"agree": 1, "disagree": 0, "too_close_to_tell": 2}, "on_each_pair's_order": {"agree": 2, "disagree": 0, "too_close_to_tell": 1}, "mean_difference": -16.7, "mean_absolute_difference_as_percent_of_the_mean_size": 121.1, "mean_absolute_difference_in_changes_between_members_as_percent_of_their_mean_size": 121.1}, "HSE06-D3(BJ) against r²SCAN+rVV10": {"on_each_member's_sign": {"agree": 1, "disagree": 0, "too_close_to_tell": 2}, "on_each_pair's_order": {"agree": 2, "disagree": 0, "too_close_to_tell": 1}, "mean_difference": 4.43, "mean_absolute_difference_as_percent_of_the_mean_size": 32.2, "mean_absolute_difference_in_changes_between_members_as_percent_of_their_mean_size": 32.2}}}, {"quantity": "the binding energy per interface, in meV/Å²"}, {"quantity": "the gap, in eV", "methods_and_checks": ["Plane-wave PAW DFT in VASP, for free-standing layers with static nuclei, each in its method's own structure. Any values in HSE06 or the RPA are instead single points on the r²SCAN+rVV10 structures. Each layer's type of structure is assumed, and it may never have been made in that form. A stacking's letters are its planes' sites from the bottom, with capitals for the anions and a space between layers. A step is the electrostatic potential in the vacuum above less that below. r²SCAN+rVV10's steps are 10% off measured ones in bilayers and 20% in thicker stacks, for BN and dichalcogenides. It puts MoS₂'s above those of WS₂, MoSe₂ and WSe₂, where the one study of all four puts it lowest. Binding energies and gaps weren't checked against measurements. "], "members": [{"member": "AbbA BccB AbbA BccB AbbA", "r²SCAN+rVV10": 2.041, "LDA": 1.557, "HSE06": 2.519}, {"member": "AbbA BccB CaaC AbbA BccB", "r²SCAN+rVV10": 2.014, "LDA": 1.523, "HSE06": 2.49}, {"member": "AbbA CaaC AbbA CaaC AbbA", "r²SCAN+rVV10": 2.04, "LDA": 1.557, "HSE06": 2.519}], "agreement": {"margin": 0.01, "all methods": {"on_each_member's_sign": {"agree": 3, "disagree": 0}, "on_each_pair's_order": {"agree": 0, "disagree": 0, "too_close_to_tell": 3}}, "LDA against r²SCAN+rVV10": {"on_each_member's_sign": {"agree": 3, "disagree": 0}, "on_each_pair's_order": {"agree": 2, "disagree": 0, "too_close_to_tell": 1}, "mean_difference": -0.486, "mean_absolute_difference_as_percent_of_the_mean_size": 23.9, "mean_absolute_difference_in_changes_between_members_as_percent_of_their_mean_size": 29.6}, "HSE06 against r²SCAN+rVV10": {"on_each_member's_sign": {"agree": 3, "disagree": 0}, "on_each_pair's_order": {"agree": 2, "disagree": 0, "too_close_to_tell": 1}, "mean_difference": 0.478, "mean_absolute_difference_as_percent_of_the_mean_size": 23.5, "mean_absolute_difference_in_changes_between_members_as_percent_of_their_mean_size": 11.1}}}]}